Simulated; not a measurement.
{"formula": "Sr8SbP4", "space_group": "C2/m", "property": "Mössbauer parameters", "of": {"nucleus": "121Sb"}, "method": {"name": "r²SCAN+rVV10", "program": "dft", "known_error": "In our tests its isomer shifts missed 16 measured ones by 0.5 mm/s on average, and its quadrupole couplings missed 83 measured ones of various elements, three of them Sb's, by 10% in the median."}, "notes": ["The parameters are for atoms at rest. Velocities are for the γ ray of 37.13 keV. The coupling is eQVzz, for the ground level's tabulated quadrupole moment Q of −543 mb (Stone, IAEA, INDC(NDS)-0833, 2021).", "The hyperfine field rests on the calculated magnetic order, leaves out its orbital and dipolar parts, and isn't given as a value. At Sb in Pd₂MnSb it was 15% too large (Phys. Rev. C 13, OSTI 7362589).", "The isomer shift is against InSb, from the density at the nucleus by a straight line that is fitted to the measured shifts of 16 sites. In our tests that line put InSb itself at +0.47 mm/s, and not at zero. How well it ranks similar crystals hasn't been tested.", "Spin–orbit coupling is left out, which can move the gradients at and beside Sb. In our tests it moved some heavy elements' by next to nothing, and Bi's in Bi₂Se₃ by over half.", "The gradients are those of the magnetic state, whose order, uneven filling of the orbitals or slight distortion can give a site a gradient or an asymmetry that the structure's symmetry forbids."], "caution": "The crystal's structure or ground state is in some doubt; see the notes after the results.", "structure": {"cell": {"a": 15.273, "b": 8.958, "c": 10.704, "beta": 133.61}, "sites": [["Sr", "4i", 0.0061, 0, 0.6928], ["Sr", "4i", 0.473, 0, 0.6612], ["Sr", "8j", 0.2324, 0.2262, 0.1661], ["Sb", "2a", 0, 0, 0], ["P", "4h", 0, 0.2561, 0.5], ["P", "4i", 0.281, 0, 0.001]], "relaxed_in": "r²SCAN+rVV10", "starting_structure": "a calculated one from the Alexandria database"}, "values": {"sites": {"Sb": {"isomer_shift_mm_per_s": 0.96, "quadrupole_coupling_mm_per_s": 8.15, "Vzz_1e21_V_per_m2": -18.6, "asymmetry": 0.21, "Vzz_axis": "along a", "contact_hyperfine_field_T": null}}}, "ground_state": {"method": "r²SCAN+rVV10", "program": "dft", "energy_above_hull_meV_per_atom": 138, "magnetic_order": "ferromagnetic", "kind_of_order_is_decided_in_this_method": false}, "notes_on_the_results": {"notes": ["At Sb the calculation gives a contact hyperfine field of +10.0 T, counted as positive along the crystal's net spin moment.", "By Löwdin's projections, Sb's valence shell holds 1.51 s and 4.12 p electrons, of which the p orbital along the axis of Vzz holds 1.42 electrons, and the two across it 1.35 each on average. These counts move charge from anions to cations, so they compare only between sites with like neighbours, and to about 0.03 electron. In our tests an imbalance of under 0.2 electron followed the gradient poorly. In a few test crystals an s electron was worth about −19 mm/s of shift, and a p electron +1.", "The remaining notes are on the crystal's structure and ground state.", "The magnetic order is undecided, since no order with opposed spins was tried. DFT often gives a metal weak moments that the real one lacks, so this one's may not be real."]}, "run_times": {"this_property": ["r²SCAN+rVV10 single point with electric field gradients, 2 runs (13 atoms, spin-polarised): 1.9 min (192 k-points) and 2.3 min (360 k-points) on 16 vCPUs.", "r²SCAN+rVV10 single point (13 atoms, 192 k-points, spin-polarised): 1.9 min on 16 vCPUs (Intel Xeon).", "Together these used 98 vCPU-minutes."]}}